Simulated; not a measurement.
{"formula": "Cs3ScO3", "space_group": "P2_1/c", "property": "electric field gradients and quadrupole couplings", "method": {"name": "r²SCAN+rVV10", "program": "dft", "known_error": "In our tests on 74 crystals, 83 quadrupole couplings of various elements lay typically 10% from the measured ones, and within 25% four times in five, though small ones can be far off."}, "notes": ["The gradients are for atoms at rest. Vzz is the tensor's principal value of largest size. A coupling is the size of eQVzz/h, for the isotope's tabulated quadrupole moment Q (Stone, IAEA, INDC(NDS)-0833, 2021). A site's number counts its element's sites in the structure's order.", "The remaining notes are on the crystal's structure and ground state.", "The gap in r²SCAN+rVV10 is typically 20 to 30% too narrow, by our tests."], "caution": "Some of these results are doubtful; see the notes after them.", "structure": {"cell": {"a": 8.056, "b": 7.248, "c": 11.672, "beta": 95.73}, "sites": [["Cs", "4e", 0.0482, 0.1178, 0.1553], ["Cs", "4e", 0.3512, 0.1658, 0.9265], ["Cs", "4e", 0.377, 0.6778, 0.8074], ["Sc", "4e", 0.1514, 0.5811, 0.0661], ["O", "4e", 0.0983, 0.0572, 0.4148], ["O", "4e", 0.2431, 0.6723, 0.5439], ["O", "4e", 0.2851, 0.0546, 0.6863]], "relaxed_in": "r²SCAN+rVV10", "starting_structure": "a calculated one from the Alexandria database"}, "values": {"sites": {"Cs1": {"Vzz_1e21_V_per_m2": -5.16, "asymmetry": 0.86, "isotope": "133Cs", "quadrupole_coupling_size_MHz": 0.428, "highest_NQR_line_MHz": 0.084}, "Cs2": {"Vzz_1e21_V_per_m2": -4.81, "asymmetry": 0.71, "isotope": "133Cs", "quadrupole_coupling_size_MHz": 0.399, "highest_NQR_line_MHz": 0.081}, "Cs3": {"Vzz_1e21_V_per_m2": 11.0, "asymmetry": 0.38, "isotope": "133Cs", "quadrupole_coupling_size_MHz": 0.912, "highest_NQR_line_MHz": 0.193}, "Sc": {"Vzz_1e21_V_per_m2": 6.32, "asymmetry": 0.21, "Vzz_axis": "at 86° to its shortest bond (to O)", "isotope": "45Sc", "quadrupole_coupling_size_MHz": 33.6, "highest_NQR_line_MHz": 7.17}, "O1": {"Vzz_1e21_V_per_m2": -1.73, "asymmetry": 0.67, "isotope": "17O", "quadrupole_coupling_size_MHz": 1.07, "highest_NQR_line_MHz": 0.299}, "O2": {"Vzz_1e21_V_per_m2": -2.39, "asymmetry": 0.61, "isotope": "17O", "quadrupole_coupling_size_MHz": 1.48, "highest_NQR_line_MHz": 0.417}, "O3": {"Vzz_1e21_V_per_m2": -3.01, "asymmetry": 0.73, "isotope": "17O", "quadrupole_coupling_size_MHz": 1.86, "highest_NQR_line_MHz": 0.516}}}, "ground_state": {"method": "r²SCAN+rVV10", "program": "dft", "energy_above_hull_meV_per_atom": 2, "magnetic_order": "none"}, "notes_on_the_results": {"notes": ["Where the asymmetry is near 1, Vzz's sign and axis say little.", "The remaining notes are on the crystal's structure and ground state.", "Only estimates put some other structures of this formula higher, so one may still be lower. They rest partly on a stored DFT result in the DFT code's r²SCAN, shifted by a fit to the scale of the DFT code's r²SCAN+rVV10, and partly on a structure that a learned potential relaxed, and DFT didn't."]}, "run_times": {"this_property": ["r²SCAN+rVV10 single point with electric field gradients (28 atoms, 60 k-points): 29 s on 16 vCPUs (Intel Xeon)."]}}